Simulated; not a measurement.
{"formula": "Na2RuO3", "space_group": "C2/c", "property": "dielectric response", "method": {"name": "r²SCAN finite displacements for the vibrations and the Born charges, by forces and Berry phases, and HSE06 perturbation theory for the electronic permittivity, at 0 K, in its magnetic order and averaged over that order's domains", "program": "dft", "known_error": "In our tests of this method on magnetic insulators in which HSE06 gave a value, most of them with a U, the electronic permittivity was typically 5% from the measured one (12 crystals, whose mean errors reached 10%), and the static one typically 7% (15, many measured at room temperature, whose mean errors reached 21%), but no tested crystal had a moment on a 4d or 5d metal."}, "notes": ["Perturbation theory here doesn't take r²SCAN with spin, so the electronic permittivity is HSE06's, on the same structure.", "The indices and the reflectance, at normal incidence, hold well below the gap and above the vibrations, and the polarisability is by Clausius and Mossotti's relation. A single permittivity is a mean over directions, and the single index and the reflectance follow from the mean electronic permittivity. The principal indices are listed lowest first, and the birefringence is their spread.", "Tensors have x along a and y in the plane of a and b, and a Born tensor is that of the atom at its site's listed position, with a row for each direction of the field. An element's sites are numbered in the structure's order.", "The listed frequencies are harmonic, at Γ and transverse, with each degenerate set given once. Stability away from Γ wasn't calculated.", "The remaining notes are on the crystal's structure and ground state.", "r²SCAN can choose the wrong magnetic order, or give one to a crystal that really has none."], "caution": "Some of these results are doubtful; see the notes after them.", "values": {"static_permittivity": 10.8, "electronic_permittivity": 4.74, "ionic_permittivity": 6.02, "refractive_index": 2.18, "principal_refractive_indices": [1.793, 2.32, 2.374], "birefringence": 0.581, "reflectance_below_the_gap": 0.137, "electronic_polarisability_Å3_per_formula_unit": 8.83, "static_permittivity_tensor": [[11.7, 0, -1.18], [0, 12.5, 0], [-1.18, 0, 8.09]], "electronic_permittivity_tensor": [[5.37, 0, -0.15], [0, 5.64, 0], [-0.15, 0, 3.23]], "born_charges_e": [{"site": "Na1", "mean": 1.15, "tensor": [[1.03, 0.14, -0.1], [0.2, 0.89, 0.07], [0, 0.01, 1.53]]}, {"site": "Na2", "mean": 0.86, "tensor": [[1.06, 0, 0.15], [0, 1.06, 0], [0.01, 0, 0.45]]}, {"site": "Na3", "mean": 1.17, "tensor": [[0.95, 0.07, -0.1], [0.1, 1.03, 0.02], [0, 0.01, 1.53]]}, {"site": "Ru1", "mean": 3.74, "tensor": [[4.51, 0, -1.39], [0, 4.61, 0], [-0.21, 0, 2.1]]}, {"site": "Ru2", "mean": 3.75, "tensor": [[4.47, 0, -1.51], [0, 4.67, 0], [-0.18, 0, 2.1]]}, {"site": "O1", "mean": -1.87, "tensor": [[-1.25, 0.02, 0.71], [-0.02, -2.83, 0.01], [0.46, -0.01, -1.54]]}, {"site": "O2", "mean": -2.02, "tensor": [[-2.59, -1.08, 0.41], [-1.09, -1.92, 0.56], [-0.14, 0.42, -1.56]]}, {"site": "O3", "mean": -2.02, "tensor": [[-2.65, -1.09, 0.4], [-1.15, -1.9, 0.55], [-0.13, 0.42, -1.53]]}], "infrared_active_frequencies_cm-1": [125, 133, 156, 165, 173, 202, 210, 215, 219, 228, 247, 251, 273, 278, 289, 297, 304, 306, 376, 384, 398, 416, 428, 430, 442, 444, 445, 457, 465, 472, 480, 485, 497, 498, 521, 580], "permittivity_that_each_adds": [0.13, 0.29, 0.2, 0.3, 0.58, 0.0, 0.05, 0.03, 0.05, 0.0, 0.07, 0.0, 0.0, 0.27, 0.19, 0.04, 0.02, 0.02, 0.02, 0.0, 0.02, 0.0, 0.16, 0.08, 1.07, 0.96, 0.05, 0.01, 0.05, 0.28, 0.37, 0.0, 0.67, 0.0, 0.02, 0.0], "other_optical_frequencies_cm-1": [76, 77, 130, 177, 181, 212, 214, 232, 240, 247, 249, 281, 295, 301, 304, 374, 377, 377, 409, 425, 426, 434, 440, 445, 446, 461, 482, 482, 487, 498, 524, 578, 584], "highest_polar_longitudinal_frequency_cm-1": 662}, "structure": {"cell": {"a": 5.424, "b": 9.311, "c": 10.711, "beta": 99.79}, "sites": [["Na", "4c", 0.25, 0.25, 0], ["Na", "4e", 0, 0.5854, 0.25], ["Na", "8f", 0.2386, 0.4201, 0.5012], ["Ru", "4e", 0, 0.2525, 0.25], ["Ru", "4e", 0, 0.9173, 0.25], ["O", "8f", 0.0979, 0.0852, 0.1473], ["O", "8f", 0.1438, 0.4004, 0.146], ["O", "8f", 0.1446, 0.2295, 0.6466]], "relaxed_in": "r²SCAN", "starting_structure": "a measured one from the Crystallography Open Database"}, "ground_state": {"method": "r²SCAN", "program": "dft", "energy_above_hull_meV_per_atom": 0, "magnetic_order": "antiferromagnetic"}, "notes_on_the_results": {"notes": ["Of the 6.02 that the ions add to the mean permittivity, 1.07 comes from the vibration at 442 cm⁻¹ (kinetic energy 75% O and 17% Ru), 0.96 from that at 444 cm⁻¹ (74% O and 19% Ru) and 0.67 from that at 497 cm⁻¹ (86% O and 13% Ru). The lowest vibration that adds 0.1 or more is at 125 cm⁻¹ (96% Na), and adds 0.13. The polar vibrations' mean frequency, weighted by what each adds and taken over inverse squares, is 256 cm⁻¹.", "The lowest optical vibration's kinetic energy is 67% Ru and 26% O, and the highest one's 78% O and 20% Ru.", "Where the gap without exact exchange is narrow or closed, as it is here, HSE06's electronic permittivity can be far off.", "Whether it has a gap depends on its magnetic state, since it is a metal in at least one other that was tried.", "The structure's symmetry forbids piezoelectricity.", "For comparison, the crystal was relaxed again and calculated wholly in PBEsol, with a U of 3.5 eV on Ru. Its volume there is 0.3% larger. Its gap on the k-mesh is then 1.49 eV. That gives a mean electronic permittivity of 5.40 and a static one of 11.9, with the lowest vibration at 72 cm⁻¹. That relaxation, and any run in PBEsol with phonons or Berry phases, count in this record's times, but not in its values.", "The remaining notes are on the crystal's structure and ground state.", "In its magnetic order, a distortion strains the crystal by up to 0.8% and shifts atoms by up to 0.05 Å, which is averaged out in the structure that is given.", "Without a U, the gap in r²SCAN of a compound with moments on an open d shell can be several times too narrow.", "The ground state leaves out spin–orbit coupling, which is strong on Ru, and can change or remove the moments, and with them the order and any gap."]}, "run_times": {"this_property": ["r²SCAN finite-difference Γ-point phonons with their ground state (48 atoms, 72 k-points, spin-polarised): 6.3 h on 16 vCPUs (Intel Xeon).", "r²SCAN single point with Berry-phase polarisation, 73 runs (48 atoms, 112 k-points, spin-polarised): 96 s to 8.8 min each on 16 vCPUs, summing to 5.3 h.", "HSE06 single point (48 atoms, 16 k-points, spin-polarised): 81 s on 16 vCPUs (AMD EPYC).", "HSE06 DFPT permittivity and Born charges with their ground state (48 atoms, 16 k-points, further k-points of its own for the field's response, spin-polarised): 40 min on 32 vCPUs (Intel Xeon).", "PBEsol+U single point, 3 runs (48 atoms, spin-polarised): from 11 s (20 k-points) to 40 s (72 k-points) on 16 vCPUs, summing to 72 s.", "PBEsol+U search for the lowest filling of the orbitals (48 atoms, 6 k-points, spin-polarised, light settings): 7.1 min on 4 vCPUs (AMD EPYC).", "PBEsol+U relaxation (48 atoms, 20 k-points, spin-polarised, 8 steps): 29 s on 16 vCPUs (AMD EPYC).", "PBEsol+U single point with band energies, 2 runs (48 atoms, 72 k-points, spin-polarised): 63 s (bands at 81 k-points) and 1.7 min (bands at 61 k-points) on 16 vCPUs (AMD EPYC).", "PBEsol+U DFPT Γ-point phonons, permittivity and Born charges with their ground state (48 atoms, 36 k-points, further k-points of its own for the field's response, spin-polarised): 15 min on 16 vCPUs (Intel Xeon).", "Together these used 212 vCPU-hours."]}}